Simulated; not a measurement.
{"formula": "Ba2SrO3", "space_group": "Immm", "property": "point defect", "of": {"defect": "Ba on Sr's site"}, "method": {"name": "HSE06 supercell at one k-point, with the atoms held where r²SCAN left them after a search in PBEsol, and corrected for its size", "program": "VASP 6.6.1, with our DFT code for the band gap and the permittivities, and pydefect 0.10.1 for the correction", "known_error": "This sort of defect wasn't checked systematically, but donors' levels deeper than 0.1 eV were 0.3 eV from measured ones on average, and anion vacancies' 0.5 eV; it binds localised holes less deeply than our study in r²SCAN, by up to 2 eV in the widest gaps."}, "notes": ["Charges from +2 to −2 were calculated, in a supercell of 54 atoms whose images lie 11.4 Å apart. There, at one mean-value k-point, away from Γ, VASP relaxed 17 defect structures with PBEsol, and then, with r²SCAN, the best at each charge that the defect held. A relaxation stops, often at its first step in the second functional, once it is predicted to gain under 4 meV more in the first or 8 meV in the second, and that gain is counted. One that runs out of steps may have up to 50 meV left. The size correction (after Kumagai and Oba) uses a static permittivity of 35 to 44 by axis.", "An electron that might trap itself beside it wasn't sought. Only the nearest neighbours are listed, so longer bonds may be left out.", "The remaining notes are on the crystal's structure and ground state.", "The gap in r²SCAN is typically 20 to 30% too narrow, by our tests."], "caution": "Some of these results are doubtful; see the notes after them.", "values": {"host_band_gap_eV": 3.54, "stable_charges": [0], "transition_levels": []}, "structure": {"cell": {"a": 3.813, "b": 5.417, "c": 11.556}, "sites": [["Ba", "4i", 0, 0, 0.3346], ["Sr", "2a", 0, 0, 0], ["O", "2d", 0.5, 0, 0.5], ["O", "4j", 0.5, 0, 0.154]], "relaxed_in": "r²SCAN", "starting_structure": "a calculated one from the Alexandria database"}, "ground_state": {"method": "r²SCAN", "program": "our DFT code", "energy_above_hull_meV_per_atom": 21, "magnetic_order": "none"}, "notes_on_the_results": {"notes": ["VASP then ran HSE06 on four of the defect's structures and on the perfect cell, with the atoms held. Those are the states that were stable in r²SCAN or might become so, and the hybrid hasn't tested any other charge. The valence-band top is the perfect cell's highest level, moved by r²SCAN's step from its k-point to the true top, and the gap of 3.5 eV is HSE06's by our DFT code.", "The defect is neutral at every Fermi level, with no level found in the gap. No positive state was found to be stable in the gap (though the crossing (+2/0) lies only 0.12 eV inside the valence band). No negative state was found to be stable in the gap (though the crossing (0/−1) lies only 0.25 eV inside the conduction band).", "Counting from the valence-band top, the study from r²SCAN's energies, in the same gap, has (+1/0) at 0.05 eV. That study's energy at a charge of +1 isn't plain r²SCAN's, whose self-interaction tends to spread a carrier. The trapped hole's energy is taken from its orbital, as calculated in the same structure without that carrier.", "At a charge of 0, it has 6 O at 2.71 to 2.81 Å, where Sr had 6 O at 2.61 to 2.71 Å.", "HSE06 often makes so wide a gap too narrow, by a few tenths of an eV or, in the widest, by over 2 eV, so levels may lie further from one edge or both than is given, and one just inside the true gap may be missed.", "Another form of this crystal is 2 meV per atom lower, so this one may be unstable to a distortion that this supercell can't hold."]}, "run_times": {"this_property": ["Our DFT code, r²SCAN single point (6 atoms, 72 k-points): 7 s on 4 vCPUs (AMD EPYC).", "Our DFT code, HSE06 single point (6 atoms, 72 k-points): 13 s on 16 vCPUs (AMD EPYC).", "Our DFT code, r²SCAN single point with band energies (6 atoms, 144 k-points, bands at 4 k-points): 7 s on 4 vCPUs (AMD EPYC).", "Our DFT code, r²SCAN DFPT Γ-point phonons, permittivity and Born charges with their ground state (6 atoms, 128 k-points, further k-points of its own for the field's response): 13 s on 16 vCPUs (AMD EPYC).", "pydefect, finite-size charge corrections, 22 runs: 2 s each on 4 vCPUs, summing to 44 s.", "Its runs, timed or not, include those on the perfect crystal, and the semilocal search for the defect's structures."]}}